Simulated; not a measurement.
{"material": "amorphous Zr₀.₉Hf₀.₁O₂ on 4H-SiC", "family": "amorphous insulators on GaN and silicon carbide", "design": {"channel": "4H-SiC", "host": "Zr", "guest": "Hf", "share": 0.1, "nitrogen": 0}, "what": "one periodic stack of amorphous Zr₀.₉Hf₀.₁O₂ and 4H-SiC(0001), with two interfaces", "formula": "Hf3Zr28C120H24O74Si120", "method": "Quenched from the melt with the learned potential PET-MAD, and partly relaxed in r²SCAN with the channel's inner planes held. The barriers use this stack's line-up, HSE06 edges for the channel, and dielectric-dependent PBE0 edges for the vibrating glass. The channel is two mirrored halves, whose backs are capped with hydrogen and face each other across a gap.", "check_against_measurements": {"summary": "Barriers for holes were compared with 18 photoemission values from three groups, mostly of simple oxides on GaN. A change of insulator within one group's values was 0.63 eV off, against 1.03 eV for predicting no change, but among the metal oxides alone it was hardly better than predicting no change. Barriers for electrons failed the same check (1.6 eV off, no better than no change), and oxynitrides, the interface's own dipole and the other properties are unchecked.", "properties": {"barrier for holes": {"bar": "missed, with an error in a change of 0.63 eV, where 0.5 was allowed and predicting no change gives 1.03", "least_change_taken_as_resolved": "0.65 eV"}}, "failed": {"barrier for electrons": "an error in a change of 1.63 eV, against a bar of 0.50 and 1.60 for predicting no change"}}, "known_limit": "Against 12 measured cases on GaN and SiC, ten of this method's conduction edges were within about 0.8 eV, as often high as low. MgO's was about 3 eV too low, and that of an oxide of Al and Ti 1.5 eV too high. So a change in the barrier for electrons between insulators was no better than predicting none.", "caveats": ["By our own rule, a cell is partly crystallised if its cations' strongest Bragg peak is over half a perfect crystal's. Glassy ones have 0.15 to 0.4 of it, and some lie between.", "The hybrid's gaps of these glasses can miss those of real films by about 2 eV either way. Silica's is 9.9 eV against a measured 8.9 (Afanas'ev and Stesmans, 2000), and MgO's barriers on GaN are 2.3 eV for holes and 0.1 for electrons, against a measured 1.2 and 2.8 (Supardan and colleagues, 2019)."], "quench_ps": 13.8, "partly_crystallised": false, "strongest_bragg_peak_of_the_cations": 0.329, "barriers_ev": {"electrons": 0.321, "holes": 2.118}, "r2scan_gap_at_one_k_point_ev": 2.55, "largest_force_left_ev_angstrom": 0.091, "structure_from_learned_potential": {"lattice_angstrom": [[9.228, 5.328, 0.0], [-9.228, 5.328, 0.0], [0.0, 0.0, 43.609]], "sites_fractional": [["Si", 0.0021, 0.5065, 0.6286], ["Si", 0.1665, 0.8378, 0.6282], ["Si", 0.0018, 0.0084, 0.6305], ["Si", 0.1716, 0.344, 0.6304], ["Si", 0.3369, 0.6733, 0.6288], ["Si", 0.3356, 0.1688, 0.6289], ["Si", 0.4997, 0.5045, 0.6271], ["Si", 0.6718, 0.8372, 0.6277], ["Si", 0.5017, 0.0037, 0.6273], ["Si", 0.6666, 0.3368, 0.6288], ["Si", 0.8336, 0.67, 0.6276], ["Si", 0.8348, 0.1718, 0.6285], ["C", 0.1686, 0.671, 0.6144], ["C", 0.3342, 0.0021, 0.6138], ["C", 0.1694, 0.1735, 0.6159], ["C", 0.3348, 0.5063, 0.6138], ["C", 0.5035, 0.8376, 0.614], ["C", 0.5009, 0.3366, 0.6141], ["C", 0.6682, 0.6697, 0.6133], ["C", 0.8362, 0.0057, 0.6143], ["C", 0.6677, 0.1712, 0.6141], ["C", 0.8341, 0.5027, 0.6141], ["C", 0.9998, 0.8393, 0.6147], ["C", 0.0025, 0.3388, 0.6149], ["Si", 0.1669, 0.6671, 0.5709], ["Si", 0.3333, 0.0002, 0.5706], ["Si", 0.167, 0.168, 0.5716], ["Si", 0.3331, 0.5008, 0.5707], ["Si", 0.5004, 0.8338, 0.5707], ["Si", 0.5001, 0.3336, 0.5708], ["Si", 0.667, 0.6672, 0.5703], ["Si", 0.8341, 0.0011, 0.5709], ["Si", 0.6669, 0.1676, 0.5707], ["Si", 0.8333, 0.5001, 0.5707], ["Si", 0.9998, 0.8347, 0.571], ["Si", 0.0007, 0.3343, 0.5712], ["C", 0.1667, 0.5, 0.5564], ["C", 0.3333, 0.8333, 0.5564], ["C", 0.1667, 1.0, 0.5564], ["C", 0.3333, 0.3333, 0.5564], ["C", 0.5, 0.6667, 0.5564], ["C", 0.5, 0.1667, 0.5564], ["C", 0.6667, 0.5, 0.5564], ["C", 0.8333, 0.8333, 0.5564], ["C", 0.6667, 1.0, 0.5564], ["C", 0.8333, 0.3333, 0.5564], ["C", 0.0, 0.6667, 0.5564], ["C", 0.0, 0.1667, 0.5564], ["Si", 0.1667, 0.5, 0.5129], ["Si", 0.3333, 0.8333, 0.5129], ["Si", 0.1667, 1.0, 0.5129], ["Si", 0.3333, 0.3333, 0.5129], ["Si", 0.5, 0.6667, 0.5129], ["Si", 0.5, 0.1667, 0.5129], ["Si", 0.6667, 0.5, 0.5129], ["Si", 0.8333, 0.8333, 0.5129], ["Si", 0.6667, 1.0, 0.5129], ["Si", 0.8333, 0.3333, 0.5129], ["Si", 0.0, 0.6667, 0.5129], ["Si", 0.0, 0.1667, 0.5129], ["C", 0.1667, 0.6667, 0.4985], ["C", 0.3333, 0.0, 0.4985], ["C", 0.1667, 0.1667, 0.4985], ["C", 0.3333, 0.5, 0.4985], ["C", 0.5, 0.8333, 0.4985], ["C", 0.5, 0.3333, 0.4985], ["C", 0.6667, 0.6667, 0.4985], ["C", 0.8333, 0.0, 0.4985], ["C", 0.6667, 0.1667, 0.4985], ["C", 0.8333, 0.5, 0.4985], ["C", 0.0, 0.8333, 0.4985], ["C", 0.0, 0.3333, 0.4985], ["Si", 0.1667, 0.6667, 0.4552], ["Si", 0.3333, 0.0, 0.4552], ["Si", 0.1667, 0.1667, 0.4552], ["Si", 0.3333, 0.5, 0.4552], ["Si", 0.5, 0.8333, 0.4552], ["Si", 0.5, 0.3333, 0.4552], ["Si", 0.6667, 0.6667, 0.4552], ["Si", 0.8333, 0.0, 0.4552], ["Si", 0.6667, 0.1667, 0.4552], ["Si", 0.8333, 0.5, 0.4552], ["Si", 0.0, 0.8333, 0.4552], ["Si", 0.0, 0.3333, 0.4552], ["C", 1.0, 0.5, 0.4409], ["C", 0.1667, 0.8333, 0.4409], ["C", 0.0, 0.0, 0.4409], ["C", 0.1667, 0.3333, 0.4409], ["C", 0.3333, 0.6667, 0.4409], ["C", 0.3333, 0.1667, 0.4409], ["C", 0.5, 0.5, 0.4409], ["C", 0.6667, 0.8333, 0.4409], ["C", 0.5, 1.0, 0.4409], ["C", 0.6667, 0.3333, 0.4409], ["C", 0.8333, 0.6667, 0.4409], ["C", 0.8333, 0.1667, 0.4409], ["Si", 1.0, 0.5, 0.3975], ["Si", 0.1667, 0.8333, 0.3975], ["Si", 0.0, 0.0, 0.3975], ["Si", 0.1667, 0.3333, 0.3975], ["Si", 0.3333, 0.6667, 0.3975], ["Si", 0.3333, 0.1667, 0.3975], ["Si", 0.5, 0.5, 0.3975], ["Si", 0.6667, 0.8333, 0.3975], ["Si", 0.5, 1.0, 0.3975], ["Si", 0.6667, 0.3333, 0.3975], ["Si", 0.8333, 0.6667, 0.3975], ["Si", 0.8333, 0.1667, 0.3975], ["C", 0.1667, 0.6667, 0.383], ["C", 0.3333, 0.0, 0.383], ["C", 0.1667, 0.1667, 0.383], ["C", 0.3333, 0.5, 0.383], ["C", 0.5, 0.8333, 0.383], ["C", 0.5, 0.3333, 0.383], ["C", 0.6667, 0.6667, 0.383], ["C", 0.8333, 0.0, 0.383], ["C", 0.6667, 0.1667, 0.383], ["C", 0.8333, 0.5, 0.383], ["C", 0.0, 0.8333, 0.383], ["C", 0.0, 0.3333, 0.383], ["H", 0.1667, 0.6667, 0.3585], ["H", 0.3333, 0.0, 0.3585], ["H", 0.1667, 0.1667, 0.3585], ["H", 0.3333, 0.5, 0.3585], ["H", 0.5, 0.8333, 0.3585], ["H", 0.5, 0.3333, 0.3585], ["H", 0.6667, 0.6667, 0.3585], ["H", 0.8333, 0.0, 0.3585], ["H", 0.6667, 0.1667, 0.3585], ["H", 0.8333, 0.5, 0.3585], ["H", 0.0, 0.8333, 0.3585], ["H", 0.0, 0.3333, 0.3585], ["Si", 0.9944, 0.4981, 0.0008], ["Si", 0.1665, 0.8355, 0.9998], ["Si", 0.9988, 0.002, 1.0], ["Si", 0.1656, 0.3339, 0.9993], ["Si", 0.3342, 0.6696, 0.0003], ["Si", 0.3353, 0.1676, 0.0002], ["Si", 0.5007, 0.5038, 0.9974], ["Si", 0.6656, 0.8335, 0.998], ["Si", 0.5015, 0.002, 0.0011], ["Si", 0.6678, 0.3333, 0.999], ["Si", 0.8323, 0.6678, 0.0011], ["Si", 0.834, 0.1684, 0.0001], ["C", 0.1651, 0.6669, 0.0138], ["C", 0.3332, 0.0005, 0.0147], ["C", 0.1668, 0.1682, 0.014], ["C", 0.333, 0.5012, 0.0133], ["C", 0.5007, 0.8336, 0.0142], ["C", 0.5013, 0.3366, 0.0129], ["C", 0.665, 0.6683, 0.0137], ["C", 0.8314, 0.9997, 0.0138], ["C", 0.6678, 0.1681, 0.0147], ["C", 0.8313, 0.5004, 0.0149], ["C", 0.0007, 0.8362, 0.0143], ["C", 0.0002, 0.3342, 0.0146], ["Si", 0.1664, 0.6667, 0.0576], ["Si", 0.3331, 0.0, 0.0578], ["Si", 0.1666, 0.1671, 0.0575], ["Si", 0.3334, 0.5001, 0.0572], ["Si", 0.5005, 0.8331, 0.0576], ["Si", 0.5005, 0.3344, 0.057], ["Si", 0.6659, 0.6669, 0.0572], ["Si", 0.8326, 0.9995, 0.0574], ["Si", 0.667, 0.1671, 0.0577], ["Si", 0.8327, 0.4997, 0.0579], ["Si", 0.0004, 0.8342, 0.0577], ["Si", 0.0001, 0.3334, 0.0578], ["C", 0.1667, 0.5, 0.072], ["C", 0.3333, 0.8333, 0.072], ["C", 0.1667, 1.0, 0.072], ["C", 0.3333, 0.3333, 0.072], ["C", 0.5, 0.6667, 0.072], ["C", 0.5, 0.1667, 0.072], ["C", 0.6667, 0.5, 0.072], ["C", 0.8333, 0.8333, 0.072], ["C", 0.6667, 1.0, 0.072], ["C", 0.8333, 0.3333, 0.072], ["C", 0.0, 0.6667, 0.072], ["C", 0.0, 0.1667, 0.072], ["Si", 0.1667, 0.5, 0.1155], ["Si", 0.3333, 0.8333, 0.1155], ["Si", 0.1667, 1.0, 0.1155], ["Si", 0.3333, 0.3333, 0.1155], ["Si", 0.5, 0.6667, 0.1155], ["Si", 0.5, 0.1667, 0.1155], ["Si", 0.6667, 0.5, 0.1155], ["Si", 0.8333, 0.8333, 0.1155], ["Si", 0.6667, 1.0, 0.1155], ["Si", 0.8333, 0.3333, 0.1155], ["Si", 0.0, 0.6667, 0.1155], ["Si", 0.0, 0.1667, 0.1155], ["C", 0.1667, 0.6667, 0.1299], ["C", 0.3333, 0.0, 0.1299], ["C", 0.1667, 0.1667, 0.1299], ["C", 0.3333, 0.5, 0.1299], ["C", 0.5, 0.8333, 0.1299], ["C", 0.5, 0.3333, 0.1299], ["C", 0.6667, 0.6667, 0.1299], ["C", 0.8333, 0.0, 0.1299], ["C", 0.6667, 0.1667, 0.1299], ["C", 0.8333, 0.5, 0.1299], ["C", 0.0, 0.8333, 0.1299], ["C", 0.0, 0.3333, 0.1299], ["Si", 0.1667, 0.6667, 0.1732], ["Si", 0.3333, 0.0, 0.1732], ["Si", 0.1667, 0.1667, 0.1732], ["Si", 0.3333, 0.5, 0.1732], ["Si", 0.5, 0.8333, 0.1732], ["Si", 0.5, 0.3333, 0.1732], ["Si", 0.6667, 0.6667, 0.1732], ["Si", 0.8333, 0.0, 0.1732], ["Si", 0.6667, 0.1667, 0.1732], ["Si", 0.8333, 0.5, 0.1732], ["Si", 0.0, 0.8333, 0.1732], ["Si", 0.0, 0.3333, 0.1732], ["C", 1.0, 0.5, 0.1875], ["C", 0.1667, 0.8333, 0.1875], ["C", 0.0, 0.0, 0.1875], ["C", 0.1667, 0.3333, 0.1875], ["C", 0.3333, 0.6667, 0.1875], ["C", 0.3333, 0.1667, 0.1875], ["C", 0.5, 0.5, 0.1875], ["C", 0.6667, 0.8333, 0.1875], ["C", 0.5, 1.0, 0.1875], ["C", 0.6667, 0.3333, 0.1875], ["C", 0.8333, 0.6667, 0.1875], ["C", 0.8333, 0.1667, 0.1875], ["Si", 1.0, 0.5, 0.2309], ["Si", 0.1667, 0.8333, 0.2309], ["Si", 0.0, 0.0, 0.2309], ["Si", 0.1667, 0.3333, 0.2309], ["Si", 0.3333, 0.6667, 0.2309], ["Si", 0.3333, 0.1667, 0.2309], ["Si", 0.5, 0.5, 0.2309], ["Si", 0.6667, 0.8333, 0.2309], ["Si", 0.5, 1.0, 0.2309], ["Si", 0.6667, 0.3333, 0.2309], ["Si", 0.8333, 0.6667, 0.2309], ["Si", 0.8333, 0.1667, 0.2309], ["C", 0.1667, 0.6667, 0.2454], ["C", 0.3333, 0.0, 0.2454], ["C", 0.1667, 0.1667, 0.2454], ["C", 0.3333, 0.5, 0.2454], ["C", 0.5, 0.8333, 0.2454], ["C", 0.5, 0.3333, 0.2454], ["C", 0.6667, 0.6667, 0.2454], ["C", 0.8333, 0.0, 0.2454], ["C", 0.6667, 0.1667, 0.2454], ["C", 0.8333, 0.5, 0.2454], ["C", 0.0, 0.8333, 0.2454], ["C", 0.0, 0.3333, 0.2454], ["H", 0.1667, 0.6667, 0.2699], ["H", 0.3333, 0.0, 0.2699], ["H", 0.1667, 0.1667, 0.2699], ["H", 0.3333, 0.5, 0.2699], ["H", 0.5, 0.8333, 0.2699], ["H", 0.5, 0.3333, 0.2699], ["H", 0.6667, 0.6667, 0.2699], ["H", 0.8333, 0.0, 0.2699], ["H", 0.6667, 0.1667, 0.2699], ["H", 0.8333, 0.5, 0.2699], ["H", 0.0, 0.8333, 0.2699], ["H", 0.0, 0.3333, 0.2699], ["O", 0.2445, 0.7164, 0.8466], ["Zr", 0.4448, 0.1706, 0.806], ["Zr", 0.5087, 0.6341, 0.9218], ["O", 0.1273, 0.9634, 0.9094], ["Zr", 0.3074, 0.2435, 0.7465], ["Hf", 0.5299, 0.5407, 0.8412], ["O", 0.9972, 0.0098, 0.9618], ["Zr", 0.9361, 0.003, 0.7117], ["O", 0.1672, 0.8346, 0.9617], ["O", 0.711, 0.6721, 0.8153], ["O", 0.0273, 0.3818, 0.719], ["Zr", 0.0143, 0.7074, 0.6972], ["O", 0.6457, 0.311, 0.8967], ["O", 0.7923, 0.9251, 0.8614], ["O", 0.4145, 0.5179, 0.7971], ["O", 0.1842, 0.3745, 0.6674], ["O", 0.8974, 0.5855, 0.9044], ["O", 0.4988, 0.7278, 0.8379], ["O", 0.4755, 0.9599, 0.7255], ["O", 0.6661, 0.3378, 0.6672], ["Zr", 0.2717, 0.8308, 0.7581], ["O", 0.5016, 0.5211, 0.96], ["O", 0.1106, 0.8081, 0.7838], ["O", 0.0709, 0.1343, 0.7458], ["O", 0.4394, 0.6877, 0.7195], ["O", 0.949, 0.8302, 0.719], ["O", 0.6918, 0.2285, 0.7299], ["O", 0.3323, 0.6752, 0.9615], ["O", 0.5746, 0.5782, 0.8858], ["Hf", 0.1551, 0.513, 0.9369], ["O", 0.6105, 0.8468, 0.7743], ["O", 0.2947, 0.0609, 0.7287], ["Hf", 0.6465, 0.0524, 0.7616], ["O", 0.738, 0.1181, 0.909], ["O", 0.8383, 0.6724, 0.9641], ["O", 0.9998, 0.5157, 0.6669], ["O", 0.9302, 0.9303, 0.8069], ["O", 0.6114, 0.0048, 0.8345], ["Zr", 0.0377, 0.6003, 0.8717], ["Zr", 0.5426, 0.8611, 0.6935], ["Zr", 0.9723, 0.7631, 0.93], ["O", 0.1534, 0.8333, 0.6654], ["O", 0.2937, 0.4927, 0.909], ["O", 0.4809, 0.8039, 0.905], ["O", 0.3159, 0.4312, 0.7339], ["O", 0.1768, 0.6933, 0.912], ["O", 0.1635, 0.3357, 0.961], ["O", 0.8933, 0.5314, 0.8348], ["O", 0.8392, 0.1705, 0.9625], ["O", 0.1704, 0.6936, 0.7207], ["Zr", 0.8561, 0.3353, 0.6959], ["O", 0.0061, 0.4028, 0.9032], ["O", 0.8267, 0.6589, 0.6656], ["Zr", 0.7073, 0.8901, 0.8198], ["O", 0.3085, 0.4464, 0.8486], ["O", 0.5124, 0.3362, 0.8394], ["Zr", 0.9843, 0.964, 0.8714], ["O", 0.0727, 0.1621, 0.8445], ["Zr", 0.1824, 0.1482, 0.9334], ["Zr", 0.6946, 0.4055, 0.7547], ["O", 0.081, 0.3739, 0.7936], ["Zr", 0.8964, 0.3748, 0.807], ["O", 0.4174, 0.0084, 0.8979], ["Zr", 0.454, 0.2072, 0.8795], ["Zr", 0.0435, 0.1458, 0.7961], ["O", 0.4984, 0.3344, 0.7732], ["O", 0.012, 0.7955, 0.8537], ["Zr", 0.6472, 0.5221, 0.6942], ["O", 0.448, 0.0078, 0.7806], ["O", 0.8336, 0.1826, 0.666], ["Zr", 0.4593, 0.128, 0.6989], ["O", 0.8309, 0.1141, 0.7912], ["O", 0.9853, 0.4857, 0.9629], ["O", 0.6641, 0.8374, 0.9597], ["O", 0.3011, 0.2506, 0.8951], ["O", 0.7394, 0.9861, 0.7216], ["O", 0.0567, 0.4345, 0.8469], ["O", 0.646, 0.5881, 0.7389], ["Zr", 0.1396, 0.3309, 0.8763], ["O", 0.8506, 0.8463, 0.9114], ["Zr", 0.2604, 0.563, 0.8175], ["Zr", 0.4971, 0.6326, 0.7596], ["O", 0.5047, 0.5106, 0.6646], ["Zr", 0.4473, 0.8856, 0.8608], ["Zr", 0.9314, 0.726, 0.8107], ["O", 0.6795, 0.3271, 0.9622], ["Zr", 0.2283, 0.5151, 0.7027], ["O", 0.0148, 0.1422, 0.9051], ["O", 0.3289, 0.1612, 0.9628], ["O", 0.2494, 0.1608, 0.7913], ["O", 0.3475, 0.6853, 0.6666], ["O", 0.348, 0.1572, 0.6658], ["O", 0.8256, 0.507, 0.7142], ["Zr", 0.7872, 0.3132, 0.926], ["O", 0.9983, 0.0213, 0.668], ["O", 0.4956, 0.9958, 0.964], ["O", 0.6831, 0.2522, 0.7901], ["O", 0.6774, 0.8361, 0.6652], ["Zr", 0.8121, 0.0096, 0.9305], ["O", 0.5121, 0.3271, 0.7161], ["O", 0.31, 0.6831, 0.7772], ["Zr", 0.3583, 0.8717, 0.9323], ["O", 0.3853, 0.0515, 0.8442], ["O", 0.5055, 0.0037, 0.6656], ["O", 0.8815, 0.5204, 0.7785]]}, "structure_after_r2scan": {"lattice_angstrom": [[9.228, 5.328, 0.0], [-9.228, 5.328, 0.0], [0.0, 0.0, 43.609]], "sites_fractional": [["Si", 0.0005, 0.502, 0.6285], ["Si", 0.1652, 0.8339, 0.6284], ["Si", 0.0008, 0.0044, 0.6303], ["Si", 0.1703, 0.3394, 0.6299], ["Si", 0.3352, 0.6689, 0.6286], ["Si", 0.3347, 0.1653, 0.6289], ["Si", 0.4989, 0.5012, 0.6272], ["Si", 0.6712, 0.8342, 0.6278], ["Si", 0.5004, 0.9998, 0.6271], ["Si", 0.6658, 0.3332, 0.6285], ["Si", 0.8321, 0.6657, 0.6277], ["Si", 0.8337, 0.1676, 0.6283], ["C", 0.1674, 0.6676, 0.6145], ["C", 0.3329, 0.9986, 0.6138], ["C", 0.1686, 0.1698, 0.6158], ["C", 0.3341, 0.5027, 0.6138], ["C", 0.5024, 0.8341, 0.614], ["C", 0.4999, 0.3336, 0.6142], ["C", 0.6673, 0.6668, 0.6135], ["C", 0.8354, 0.0023, 0.6142], ["C", 0.6666, 0.1675, 0.614], ["C", 0.8333, 0.4996, 0.614], ["C", 0.9987, 0.8356, 0.6148], ["C", 0.0014, 0.3352, 0.6147], ["Si", 0.1667, 0.6665, 0.5709], ["Si", 0.333, 0.9995, 0.5707], ["Si", 0.1669, 0.1673, 0.5716], ["Si", 0.3331, 0.5003, 0.5707], ["Si", 0.5003, 0.8332, 0.5706], ["Si", 0.4999, 0.3331, 0.5708], ["Si", 0.6669, 0.6667, 0.5704], ["Si", 0.834, 0.0005, 0.5709], ["Si", 0.6666, 0.167, 0.5707], ["Si", 0.8332, 0.4996, 0.5707], ["Si", 0.9995, 0.834, 0.5711], ["Si", 0.0005, 0.3337, 0.5711], ["C", 0.1667, 0.5, 0.5564], ["C", 0.3333, 0.8333, 0.5564], ["C", 0.1667, 1.0, 0.5564], ["C", 0.3333, 0.3333, 0.5564], ["C", 0.5, 0.6667, 0.5564], ["C", 0.5, 0.1667, 0.5564], ["C", 0.6667, 0.5, 0.5564], ["C", 0.8333, 0.8333, 0.5564], ["C", 0.6667, 1.0, 0.5564], ["C", 0.8333, 0.3333, 0.5564], ["C", 0.0, 0.6667, 0.5564], ["C", 0.0, 0.1667, 0.5564], ["Si", 0.1667, 0.5, 0.5129], ["Si", 0.3333, 0.8333, 0.5129], ["Si", 0.1667, 1.0, 0.5129], ["Si", 0.3333, 0.3333, 0.5129], ["Si", 0.5, 0.6667, 0.5129], ["Si", 0.5, 0.1667, 0.5129], ["Si", 0.6667, 0.5, 0.5129], ["Si", 0.8333, 0.8333, 0.5129], ["Si", 0.6667, 1.0, 0.5129], ["Si", 0.8333, 0.3333, 0.5129], ["Si", 0.0, 0.6667, 0.5129], ["Si", 0.0, 0.1667, 0.5129], ["C", 0.1667, 0.6667, 0.4985], ["C", 0.3333, 0.0, 0.4985], ["C", 0.1667, 0.1667, 0.4985], ["C", 0.3333, 0.5, 0.4985], ["C", 0.5, 0.8333, 0.4985], ["C", 0.5, 0.3333, 0.4985], ["C", 0.6667, 0.6667, 0.4985], ["C", 0.8333, 0.0, 0.4985], ["C", 0.6667, 0.1667, 0.4985], ["C", 0.8333, 0.5, 0.4985], ["C", 0.0, 0.8333, 0.4985], ["C", 0.0, 0.3333, 0.4985], ["Si", 0.1667, 0.6667, 0.4552], ["Si", 0.3333, 0.0, 0.4552], ["Si", 0.1667, 0.1667, 0.4552], ["Si", 0.3333, 0.5, 0.4552], ["Si", 0.5, 0.8333, 0.4552], ["Si", 0.5, 0.3333, 0.4552], ["Si", 0.6667, 0.6667, 0.4552], ["Si", 0.8333, 0.0, 0.4552], ["Si", 0.6667, 0.1667, 0.4552], ["Si", 0.8333, 0.5, 0.4552], ["Si", 0.0, 0.8333, 0.4552], ["Si", 0.0, 0.3333, 0.4552], ["C", 1.0, 0.5, 0.4409], ["C", 0.1667, 0.8333, 0.4409], ["C", 0.0, 0.0, 0.4409], ["C", 0.1667, 0.3333, 0.4409], ["C", 0.3333, 0.6667, 0.4409], ["C", 0.3333, 0.1667, 0.4409], ["C", 0.5, 0.5, 0.4409], ["C", 0.6667, 0.8333, 0.4409], ["C", 0.5, 1.0, 0.4409], ["C", 0.6667, 0.3333, 0.4409], ["C", 0.8333, 0.6667, 0.4409], ["C", 0.8333, 0.1667, 0.4409], ["Si", 1.0, 0.5, 0.3975], ["Si", 0.1667, 0.8333, 0.3975], ["Si", 0.0, 0.0, 0.3975], ["Si", 0.1667, 0.3333, 0.3975], ["Si", 0.3333, 0.6667, 0.3975], ["Si", 0.3333, 0.1667, 0.3975], ["Si", 0.5, 0.5, 0.3975], ["Si", 0.6667, 0.8333, 0.3975], ["Si", 0.5, 1.0, 0.3975], ["Si", 0.6667, 0.3333, 0.3975], ["Si", 0.8333, 0.6667, 0.3975], ["Si", 0.8333, 0.1667, 0.3975], ["C", 0.1667, 0.6667, 0.383], ["C", 0.3333, 0.0, 0.383], ["C", 0.1667, 0.1667, 0.383], ["C", 0.3333, 0.5, 0.383], ["C", 0.5, 0.8333, 0.383], ["C", 0.5, 0.3333, 0.383], ["C", 0.6667, 0.6667, 0.383], ["C", 0.8333, 0.0, 0.383], ["C", 0.6667, 0.1667, 0.383], ["C", 0.8333, 0.5, 0.383], ["C", 0.0, 0.8333, 0.383], ["C", 0.0, 0.3333, 0.383], ["H", 0.1667, 0.6667, 0.3585], ["H", 0.3333, 0.0, 0.3585], ["H", 0.1667, 0.1667, 0.3585], ["H", 0.3333, 0.5, 0.3585], ["H", 0.5, 0.8333, 0.3585], ["H", 0.5, 0.3333, 0.3585], ["H", 0.6667, 0.6667, 0.3585], ["H", 0.8333, 0.0, 0.3585], ["H", 0.6667, 0.1667, 0.3585], ["H", 0.8333, 0.5, 0.3585], ["H", 0.0, 0.8333, 0.3585], ["H", 0.0, 0.3333, 0.3585], ["Si", 0.9946, 0.4958, 0.0009], ["Si", 0.1654, 0.8319, 0.0], ["Si", 0.9979, 0.9994, 0.0005], ["Si", 0.1647, 0.3304, 0.9999], ["Si", 0.3323, 0.6653, 0.0004], ["Si", 0.3345, 0.1651, 0.0005], ["Si", 0.5, 0.5008, 0.9977], ["Si", 0.6647, 0.8306, 0.9985], ["Si", 0.4989, 0.9982, 0.0007], ["Si", 0.6674, 0.3305, 0.9989], ["Si", 0.832, 0.6647, 0.0011], ["Si", 0.8328, 0.1654, 0.0], ["C", 0.1646, 0.6644, 0.0141], ["C", 0.3322, 0.998, 0.0147], ["C", 0.1664, 0.1655, 0.0143], ["C", 0.3326, 0.4984, 0.0135], ["C", 0.4992, 0.8308, 0.014], ["C", 0.501, 0.3341, 0.0129], ["C", 0.665, 0.6656, 0.0137], ["C", 0.8308, 0.9976, 0.014], ["C", 0.6659, 0.1645, 0.0144], ["C", 0.8309, 0.4978, 0.0149], ["C", 0.9999, 0.8334, 0.0143], ["C", 0.999, 0.3314, 0.0147], ["Si", 0.1663, 0.6662, 0.0576], ["Si", 0.3329, 0.9995, 0.0578], ["Si", 0.1665, 0.1665, 0.0577], ["Si", 0.3334, 0.4997, 0.0573], ["Si", 0.5001, 0.8326, 0.0575], ["Si", 0.5006, 0.334, 0.057], ["Si", 0.6659, 0.6664, 0.0573], ["Si", 0.8324, 0.9992, 0.0575], ["Si", 0.6666, 0.1663, 0.0575], ["Si", 0.8326, 0.4992, 0.0578], ["Si", 0.0003, 0.8336, 0.0577], ["Si", 0.9997, 0.3328, 0.0578], ["C", 0.1667, 0.5, 0.072], ["C", 0.3333, 0.8333, 0.072], ["C", 0.1667, 1.0, 0.072], ["C", 0.3333, 0.3333, 0.072], ["C", 0.5, 0.6667, 0.072], ["C", 0.5, 0.1667, 0.072], ["C", 0.6667, 0.5, 0.072], ["C", 0.8333, 0.8333, 0.072], ["C", 0.6667, 1.0, 0.072], ["C", 0.8333, 0.3333, 0.072], ["C", 0.0, 0.6667, 0.072], ["C", 0.0, 0.1667, 0.072], ["Si", 0.1667, 0.5, 0.1155], ["Si", 0.3333, 0.8333, 0.1155], ["Si", 0.1667, 1.0, 0.1155], ["Si", 0.3333, 0.3333, 0.1155], ["Si", 0.5, 0.6667, 0.1155], ["Si", 0.5, 0.1667, 0.1155], ["Si", 0.6667, 0.5, 0.1155], ["Si", 0.8333, 0.8333, 0.1155], ["Si", 0.6667, 1.0, 0.1155], ["Si", 0.8333, 0.3333, 0.1155], ["Si", 0.0, 0.6667, 0.1155], ["Si", 0.0, 0.1667, 0.1155], ["C", 0.1667, 0.6667, 0.1299], ["C", 0.3333, 0.0, 0.1299], ["C", 0.1667, 0.1667, 0.1299], ["C", 0.3333, 0.5, 0.1299], ["C", 0.5, 0.8333, 0.1299], ["C", 0.5, 0.3333, 0.1299], ["C", 0.6667, 0.6667, 0.1299], ["C", 0.8333, 0.0, 0.1299], ["C", 0.6667, 0.1667, 0.1299], ["C", 0.8333, 0.5, 0.1299], ["C", 0.0, 0.8333, 0.1299], ["C", 0.0, 0.3333, 0.1299], ["Si", 0.1667, 0.6667, 0.1732], ["Si", 0.3333, 0.0, 0.1732], ["Si", 0.1667, 0.1667, 0.1732], ["Si", 0.3333, 0.5, 0.1732], ["Si", 0.5, 0.8333, 0.1732], ["Si", 0.5, 0.3333, 0.1732], ["Si", 0.6667, 0.6667, 0.1732], ["Si", 0.8333, 0.0, 0.1732], ["Si", 0.6667, 0.1667, 0.1732], ["Si", 0.8333, 0.5, 0.1732], ["Si", 0.0, 0.8333, 0.1732], ["Si", 0.0, 0.3333, 0.1732], ["C", 1.0, 0.5, 0.1875], ["C", 0.1667, 0.8333, 0.1875], ["C", 0.0, 0.0, 0.1875], ["C", 0.1667, 0.3333, 0.1875], ["C", 0.3333, 0.6667, 0.1875], ["C", 0.3333, 0.1667, 0.1875], ["C", 0.5, 0.5, 0.1875], ["C", 0.6667, 0.8333, 0.1875], ["C", 0.5, 1.0, 0.1875], ["C", 0.6667, 0.3333, 0.1875], ["C", 0.8333, 0.6667, 0.1875], ["C", 0.8333, 0.1667, 0.1875], ["Si", 1.0, 0.5, 0.2309], ["Si", 0.1667, 0.8333, 0.2309], ["Si", 0.0, 0.0, 0.2309], ["Si", 0.1667, 0.3333, 0.2309], ["Si", 0.3333, 0.6667, 0.2309], ["Si", 0.3333, 0.1667, 0.2309], ["Si", 0.5, 0.5, 0.2309], ["Si", 0.6667, 0.8333, 0.2309], ["Si", 0.5, 1.0, 0.2309], ["Si", 0.6667, 0.3333, 0.2309], ["Si", 0.8333, 0.6667, 0.2309], ["Si", 0.8333, 0.1667, 0.2309], ["C", 0.1667, 0.6667, 0.2454], ["C", 0.3333, 0.0, 0.2454], ["C", 0.1667, 0.1667, 0.2454], ["C", 0.3333, 0.5, 0.2454], ["C", 0.5, 0.8333, 0.2454], ["C", 0.5, 0.3333, 0.2454], ["C", 0.6667, 0.6667, 0.2454], ["C", 0.8333, 0.0, 0.2454], ["C", 0.6667, 0.1667, 0.2454], ["C", 0.8333, 0.5, 0.2454], ["C", 0.0, 0.8333, 0.2454], ["C", 0.0, 0.3333, 0.2454], ["H", 0.1667, 0.6667, 0.2699], ["H", 0.3333, 0.0, 0.2699], ["H", 0.1667, 0.1667, 0.2699], ["H", 0.3333, 0.5, 0.2699], ["H", 0.5, 0.8333, 0.2699], ["H", 0.5, 0.3333, 0.2699], ["H", 0.6667, 0.6667, 0.2699], ["H", 0.8333, 0.0, 0.2699], ["H", 0.6667, 0.1667, 0.2699], ["H", 0.8333, 0.5, 0.2699], ["H", 0.0, 0.8333, 0.2699], ["H", 0.0, 0.3333, 0.2699], ["O", 0.2349, 0.687, 0.847], ["Zr", 0.4344, 0.145, 0.8051], ["Zr", 0.5037, 0.6136, 0.9204], ["O", 0.1251, 0.94, 0.9099], ["Zr", 0.2987, 0.2261, 0.7463], ["Hf", 0.5231, 0.5148, 0.8403], ["O", 0.9957, 0.0073, 0.9624], ["Zr", 0.9285, 0.9897, 0.7109], ["O", 0.1649, 0.827, 0.9619], ["O", 0.7031, 0.6446, 0.8144], ["O", 0.0234, 0.3681, 0.7185], ["Zr", 0.0103, 0.6969, 0.6966], ["O", 0.6329, 0.284, 0.897], ["O", 0.7856, 0.8913, 0.8608], ["O", 0.4064, 0.4942, 0.7966], ["O", 0.1819, 0.3656, 0.6671], ["O", 0.8853, 0.5484, 0.9052], ["O", 0.4907, 0.7023, 0.8374], ["O", 0.4679, 0.9439, 0.725], ["O", 0.6659, 0.3323, 0.667], ["Zr", 0.2644, 0.8051, 0.7585], ["O", 0.5004, 0.5143, 0.9602], ["O", 0.1042, 0.7836, 0.7841], ["O", 0.0634, 0.1166, 0.7455], ["O", 0.4333, 0.6735, 0.7196], ["O", 0.9424, 0.8175, 0.7185], ["O", 0.6875, 0.2127, 0.7293], ["O", 0.3256, 0.6645, 0.9615], ["O", 0.5681, 0.5543, 0.8846], ["Hf", 0.1517, 0.4943, 0.9372], ["O", 0.6012, 0.825, 0.7743], ["O", 0.2869, 0.0465, 0.728], ["Hf", 0.6407, 0.0319, 0.7611], ["O", 0.7388, 0.1039, 0.9092], ["O", 0.84, 0.6663, 0.9641], ["O", 0.9962, 0.5074, 0.6669], ["O", 0.9215, 0.9041, 0.8055], ["O", 0.6065, 0.9797, 0.8353], ["Zr", 0.0302, 0.5706, 0.8717], ["Zr", 0.5324, 0.8457, 0.6928], ["Zr", 0.9709, 0.7347, 0.9296], ["O", 0.152, 0.8266, 0.6657], ["O", 0.2905, 0.4745, 0.9087], ["O", 0.4713, 0.7806, 0.9048], ["O", 0.3097, 0.4145, 0.7333], ["O", 0.1643, 0.678, 0.9123], ["O", 0.1615, 0.3299, 0.9618], ["O", 0.8869, 0.5057, 0.8351], ["O", 0.8375, 0.1649, 0.9623], ["O", 0.1641, 0.6779, 0.7202], ["Zr", 0.852, 0.3243, 0.6958], ["O", 0.0054, 0.3833, 0.9036], ["O", 0.8237, 0.6505, 0.6658], ["Zr", 0.6981, 0.8646, 0.8197], ["O", 0.3023, 0.4209, 0.8483], ["O", 0.5033, 0.3097, 0.8388], ["Zr", 0.978, 0.9381, 0.8719], ["O", 0.0644, 0.1353, 0.8446], ["Zr", 0.1779, 0.1238, 0.9333], ["Zr", 0.6863, 0.386, 0.7544], ["O", 0.071, 0.3495, 0.7936], ["Zr", 0.8874, 0.3498, 0.8068], ["O", 0.4124, 0.9853, 0.897], ["Zr", 0.4449, 0.1811, 0.8786], ["Zr", 0.0335, 0.1183, 0.796], ["O", 0.4899, 0.3116, 0.7729], ["O", 0.0021, 0.7688, 0.8542], ["Zr", 0.6436, 0.5068, 0.6939], ["O", 0.4402, 0.9827, 0.7803], ["O", 0.8316, 0.1745, 0.6658], ["Zr", 0.4515, 0.1134, 0.6985], ["O", 0.8219, 0.0901, 0.7915], ["O", 0.9894, 0.4854, 0.963], ["O", 0.6645, 0.834, 0.9604], ["O", 0.2927, 0.2261, 0.8945], ["O", 0.7319, 0.9708, 0.722], ["O", 0.0495, 0.4071, 0.847], ["O", 0.6388, 0.5693, 0.7389], ["Zr", 0.1341, 0.3055, 0.8762], ["O", 0.8519, 0.8281, 0.9122], ["Zr", 0.2513, 0.5351, 0.8173], ["Zr", 0.4895, 0.6124, 0.7592], ["O", 0.5038, 0.5052, 0.6648], ["Zr", 0.438, 0.8593, 0.8605], ["Zr", 0.9229, 0.6999, 0.8107], ["O", 0.6799, 0.3235, 0.962], ["Zr", 0.224, 0.502, 0.7024], ["O", 0.0124, 0.1217, 0.9051], ["O", 0.3282, 0.1576, 0.9631], ["O", 0.2406, 0.1386, 0.7909], ["O", 0.3451, 0.6776, 0.6665], ["O", 0.3468, 0.1528, 0.6658], ["O", 0.8233, 0.4957, 0.7147], ["Zr", 0.7827, 0.3016, 0.926], ["O", 0.9978, 0.0144, 0.6679], ["O", 0.4879, 0.9863, 0.9634], ["O", 0.6745, 0.2284, 0.7892], ["O", 0.6767, 0.8334, 0.6654], ["Zr", 0.8124, 0.9978, 0.9316], ["O", 0.5079, 0.3122, 0.7161], ["O", 0.2995, 0.6564, 0.7773], ["Zr", 0.3515, 0.8545, 0.9326], ["O", 0.3774, 0.0247, 0.8431], ["O", 0.5023, 0.9953, 0.6655], ["O", 0.8713, 0.498, 0.7791]]}, "definitions": "The barrier for holes is the channel's valence edge less the insulator's, and that for electrons is the insulator's conduction edge less the channel's. By our own rule, the glass's valence edge passes over one filled level for every 20 anions, which in oxides usually puts it 0.2 to 0.7 eV under the highest, and with nitrogen can put it further. Its conduction edge passes over up to as many empty levels that are spread over fewer than ten atoms.", "run_times": ["r²SCAN and HSE06 on the channel's crystal (8 atoms): 8 s on 16 vCPUs (Intel Xeon).", "melt, quench and vibrations of the glass with PET-MAD, 6 runs (99 atoms): 2,124 to 2,845 s each on 4 vCPUs (AMD EPYC).", "r²SCAN relaxation of the glass in the DFT code, 6 runs (99 atoms): 138 to 307 s each on 16 vCPUs (AMD EPYC).", "levels of the glass in the DFT code, once with HSE06 and twice with dielectric-dependent PBE0, 6 runs (99 atoms): 221 to 571 s each on 16 vCPUs (AMD EPYC, Intel Xeon).", "melt and quench of the insulator on the channel with PET-MAD, 10 runs (273 atoms): 1,238 to 2,720 s each on 16 vCPUs (AMD EPYC).", "r²SCAN relaxation of the stack in the DFT code, 10 runs (369 atoms): 180 to 491 s each on 16 vCPUs (AMD EPYC)."]}